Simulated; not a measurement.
{"formula": "Ca3Pd4Sn4", "space_group": "Immm", "property": "Bader charges", "method": {"name": "r²SCAN, with Bader's analysis of the density", "program": "our DFT code", "known_error": "In our tests on over 100 crystals, our DFT code's and VASP's mean charges of an element differed by 0.01 e in the median, and by about 0.3 e at most, in perchlorates, where our DFT code's match a calculation with all the electrons."}, "notes": ["Sites are numbered by element in the order of the structure's list, and are given only where an element's atoms differ by 0.05 e or more.", "A Bader charge is not an oxidation state: in a salt it's usually smaller, and in an alloy it also counts how the atoms share the space.", "Our own script averages the atoms' charges, and gives any maximum of the density on a bond between two like atoms of a non-metal or metalloid to those atoms.", "Electrons between the atoms, as in an electride, count as an atom's unless the density has a maximum there.", "The values leave out spin–orbit coupling."], "structure": {"cell": {"a": 4.013, "b": 4.656, "c": 27.272}, "sites": [["Ca", "2a", 0, 0, 0], ["Ca", "4j", 0.5, 0, 0.3535], ["Pd", "4i", 0, 0, 0.2567], ["Pd", "4j", 0.5, 0, 0.0971], ["Sn", "4i", 0, 0, 0.4477], ["Sn", "4j", 0.5, 0, 0.1936]], "relaxed_in": "r²SCAN", "starting_structure": "a calculated one from the Alexandria database"}, "values": {"mean_charges_e": {"Ca": 1.42, "Pd": -0.86, "Sn": -0.21}, "charges_of_unlike_sites_e": {"Pd1": -0.69, "Pd2": -1.02, "Sn1": -0.51, "Sn2": 0.1}, "mean_basin_volumes_Å3": {"Ca": 14.6, "Pd": 25.1, "Sn": 27.7}}, "ground_state": {"method": "r²SCAN", "program": "our DFT code", "energy_above_hull_meV_per_atom": 69, "magnetic_order": "none"}, "run_times": {"this_property": ["Our DFT code, r²SCAN single point with Bader charges (11 atoms, 432 k-points): 9 s on 16 vCPUs (AMD EPYC)."]}}